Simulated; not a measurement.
{"formula": "PtAu2Zn6", "space_group": "Fmmm", "property": "plasma frequency and Fermi velocity", "method": {"name": "r²SCAN", "program": "The DFT code and BoltzTraP2 26.3.1", "known_error": "In our tests on 28 metals, its plasma frequencies missed the measured ones by 13% in the median and were mostly too high, most of all in the magnets Fe and FeSn, at 1.7 and 2.6 times the measured."}, "notes": ["BoltzTraP2 interpolated the bands from 1791 irreducible k-points. The sums over the Fermi surface are at 300 K, without spin–orbit coupling. The plasma frequency is Drude's, unscreened. All electrons are taken to have one mean free path λ, which isn't calculated. Correlations that make electrons heavier are left out."], "structure": {"cell": {"a": 4.606, "b": 8.355, "c": 13.842}, "sites": [["Pt", "4a", 0, 0, 0], ["Au", "8i", 0, 0, 0.3371], ["Zn", "8h", 0, 0.3281, 0], ["Zn", "16m", 0, 0.1667, 0.1662]], "relaxed_in": "r²SCAN", "starting_structure": "a calculated one from the Alexandria database"}, "values": {"plasma_frequency_eV": 6.92, "rms_fermi_velocity_1e5_m_per_s": 10.7, "resistivity_times_mean_free_path_1e-16_ohm_m2": 11.5, "lowest_plasma_frequency_eV": 6.07, "highest_plasma_frequency_eV": 7.44, "resistivity_times_mean_free_path_along_best_axis_1e-16_ohm_m2": 9.81, "resistivity_times_mean_free_path_along_worst_axis_1e-16_ohm_m2": 14.5}, "ground_state": {"method": "r²SCAN", "program": "dft", "energy_above_hull_meV_per_atom": 47, "magnetic_order": "none"}, "notes_on_the_results": {"notes": ["The plasma frequency is 7.44 eV along a, 7.18 along b and 6.07 along c, with a root mean square of 6.92. On their own k-mesh, these sums have 0.24 states per eV and atom at the Fermi level.", "The resistivity times λ is 9.81 × 10⁻¹⁶ Ω m² along a, 11.2 along b and 14.5 along c, with a harmonic mean of 11.5."]}, "run_times": {"this_property": ["r²SCAN single point with band energies (9 atoms, 324 k-points, bands at 110 k-points): 21 s on 4 vCPUs (AMD EPYC).", "r²SCAN single point with band energies, 7 runs (9 atoms, 324 k-points): from 14 s (bands at 259 k-points) to 19 s (bands at 895 k-points) on 16 vCPUs (AMD EPYC), summing to 1.9 min.", "BoltzTraP2, band interpolation and Boltzmann transport, 4 runs (9 atoms, 6 bands): from 14 s (110 irreducible k-points) to 38 s (1,791 irreducible k-points) on 4 vCPUs (AMD EPYC), summing to 87 s.", "Together these used 38 vCPU-minutes."]}}